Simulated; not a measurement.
{"formula": "Fe2NbGa", "space_group": "Fm-3m", "property": "magnetic ordering temperature, exchange couplings and magnons", "method": {"name": "r²SCAN linear response, with a classical Monte Carlo", "program": "The DFT code and UppASD 6.0.2"}, "notes": ["The spins are turned slightly, with all the electrons free to relax, and the energy is mapped on E = −Σ J e·e over pairs of unit vectors, so a positive J favours parallel spins.", "The model leaves out anisotropy, which can hold a collinear order against a small gain.", "The Curie–Weiss temperature is much rougher than an ordering temperature, and can have the wrong sign where couplings compete.", "A coupling's neighbours are the number of such pairs that an atom of its first site has, on average.", "The remaining notes are on the crystal's structure and ground state.", "r²SCAN puts the magnetic metals Cr, Fe and Co too low in energy beside many of their compounds, so one that has been made can seem unstable, most of all where that element is among its competing phases.", "r²SCAN can give a metal moments that are too large, or that the real one lacks, and can choose the wrong order."], "caution": "Some of these results are doubtful; see the notes after them.", "structure": {"cell": {"a": 6.004}, "sites": [["Fe", "8c", 0.25, 0.25, 0.25], ["Nb", "4a", 0, 0, 0], ["Ga", "4b", 0.5, 0.5, 0.5]], "relaxed_in": "r²SCAN", "starting_structure": "a calculated one from the Open Quantum Materials Database"}, "values": {"neel_temperature_K": null, "mean_field_temperature_K": null, "curie_weiss_temperature_K": -863, "model_keeps_the_order": false, "magnon_bandwidth_meV": null, "mean_spins_with_what_they_induce_μB": {"Fe": 1.69}, "chief_couplings": [{"pair": "Fe–Fe", "distance_Å": 3.0, "neighbours": 4, "spins": "parallel", "J_meV": 37.0}, {"pair": "Fe–Fe", "distance_Å": 3.0, "neighbours": 2, "spins": "opposed", "J_meV": 7.6}, {"pair": "Fe–Fe", "distance_Å": 4.25, "neighbours": 12, "spins": "67% opposed", "J_meV": -24.2}, {"pair": "Fe–Fe", "distance_Å": 5.2, "neighbours": 4, "spins": "opposed", "J_meV": -21.4}, {"pair": "Fe–Fe", "distance_Å": 5.2, "neighbours": 4, "spins": "opposed", "J_meV": 1.1}, {"pair": "Fe–Fe", "distance_Å": 6.0, "neighbours": 4, "spins": "parallel", "J_meV": 3.9}, {"pair": "Fe–Fe", "distance_Å": 6.0, "neighbours": 2, "spins": "parallel", "J_meV": -0.9}, {"pair": "Fe–Fe", "distance_Å": 6.71, "neighbours": 8, "spins": "opposed", "J_meV": 2.2}, {"pair": "Fe–Fe", "distance_Å": 6.71, "neighbours": 16, "spins": "parallel", "J_meV": -0.3}, {"pair": "Fe–Fe", "distance_Å": 8.49, "neighbours": 4, "spins": "parallel", "J_meV": -2.4}, {"pair": "Fe–Fe", "distance_Å": 8.49, "neighbours": 8, "spins": "parallel", "J_meV": 0.4}, {"pair": "Fe–Fe", "distance_Å": 9.01, "neighbours": 30, "spins": "33% opposed", "J_meV": {"from": -3.6, "to": 1.8}}]}, "ground_state": {"method": "r²SCAN", "program": "dft", "energy_above_hull_meV_per_atom": 91, "magnetic_order": "antiferromagnetic"}, "notes_on_the_results": {"notes": ["In this calculation it is a metal.", "All of one atom's couplings add up to: Fe +320 meV. In such a sum each counts as positive where it favours this order. The model fades them out between 12 and 24 Å, and each sum is of the faded ones, though the chief couplings are given whole. Pairs that the crystal's symmetry relates have different couplings in this order, which no Heisenberg model on a rigid lattice would give. One cause may be that the order strains the cell, so that the pairs' lengths differ from those listed by up to 0.08 Å. The couplings are therefore averaged for all but the magnons, and then add up to: Fe +223 meV. In the model, parallel spins lie 223 meV per spin above this order, with the structure held.", "Cooled in UppASD, the model ends in a spiral or canted state, 0.49 meV per spin below this order. That gain is 0.4% of the cooled state's energy. In that state the Fe–Fe pairs at 4.25 Å that are opposed in this order have a mean cosine of +0.03, and the Fe–Fe pairs at 4.25 Å that are parallel in this order have a mean cosine of −0.94.", "In a classical Monte Carlo (UppASD) the cooled state orders at 521 K, against 865 K in mean field. Since that state isn't the collinear order that was calculated, neither of its temperatures is given as a value. Couplings from small turns may not hold so far from the calculated order, so they suggest only that turning some spins would lower it.", "The response is on a k-mesh of 864 points, with a smearing of 0.1 eV.", "A metal's distant couplings converge slowly. In our test on 142 metals of up to 16 atoms, by the force theorem, a k-mesh 1.5 times as fine, with the couplings faded out by 36 Å, changed the mean-field temperature by a median 1%. It changed those stiffnesses and magnon speeds that we would give as values by a median 3%, and one in ten by over 14%, and it reversed the order's stability against small turns in 9 of the metals.", "The remaining notes are on the crystal's structure and ground state.", "In its magnetic order, a distortion strains the crystal by up to 0.9%, which is averaged out in the structure that is given."]}, "run_times": {"this_property": ["r²SCAN single point (8 atoms, 150 k-points, spin-polarised, light settings): 10 s on 4 vCPUs (Intel Xeon).", "r²SCAN single point with exchange couplings (8 atoms, 864 k-points, spin-polarised): 13 min on 4 vCPUs (Intel Xeon).", "UppASD, classical Heisenberg Monte Carlo temperature scan with the model's ground state and spin waves (4 spins and 4,224 couplings per cell, supercells of some thousands of spins): 7.2 min on 4 vCPUs (AMD EPYC).", "Together these used 80 vCPU-minutes."]}}